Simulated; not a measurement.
{"formula": "Ag2Ni3F8", "space_group": "C2/m", "property": "lattice thermal conductivity", "of": {"temperature_K": 300}, "method": {"name": "the phonons' Boltzmann equation with three-phonon, four-phonon and isotope scattering but none by spins, and wave-like tunnelling between branches, on forces from r²SCAN+U", "program": "The DFT code, phono3py 4.13 and FourPhonon 1.3, with our own scripts for the force constants", "known_error": "In our test of r²SCAN near 300 K on 44 crystals that are bonded in three dimensions, it lay typically 13% above single crystals' measured values and 50% above polycrystals', and one in ten was off by a factor of 2. None of those was a metal or a magnet, or held hydrogen."}, "notes": ["The crystal is taken as perfectly ordered, and any mixing of its elements on one kind of site, as in a solid solution, would usually lower the conductivity, and greatly if their masses differ widely.", "The conductivity is a mean over directions, for the perfect lattice as it is at 0 K, whether or not that survives to this temperature.", "The force constants were fitted to the forces in 108 randomly displaced supercells, with Born charges found by perturbation theory with PBEsol+U, on the crystal as relaxed in that, with a U of 6.2 eV on Ni.", "The forces are those of the ferromagnetic state that was calculated, at 0 K. Heat that the spins carry is left out, and so is their scattering of phonons. That scattering would lower the lattice's part, above all where the spins are disordered. In our test at 300 K, MnF₂, MnO and MnTe, and NiO and Fe₂O₃ with a U, came out at 0.7 to 1.4 times their measured conductivities, but Cr₂O₃ at 3.4 times.", "The strongest bonds set the cubic forces' share, which says little of a loosely held atom.", "The carriers' medians are weighted by the heat that each mode carries, and that of the free path needn't be the product of the other two. These medians follow whichever modes still carry the heat, so more scattering can raise them.", "Branches are counted from the lowest at each wavevector.", "The phonons' mesh has 630 wavevectors, and a listed mode's share of the heat is that of all its equivalent wavevectors together. The modes nearest Γ also stand for the longer waves that the mesh misses, so their shares, and those of the lowest frequencies, depend on the mesh.", "Tunnelling between branches is in the conductivity, and is left out of the shares of the heat and of the medians.", "An element's sites are numbered in the order in which the structure lists them.", "The heat capacity and the diffusivity too are the vibrations' alone.", "Wavevectors q are in the reciprocal axes of the conventional cell.", "The remaining notes are on the crystal's structure and ground state.", "In our tests on five chlorides and bromides, the gap in r²SCAN with a U was up to 1.5 eV too narrow. We have tested no fluoride, whose gap may be several eV too narrow.", "r²SCAN+U can choose the wrong magnetic order, or give one to a crystal that really has none."], "caution": "The crystal's structure or ground state is in some doubt; see the notes after the results.", "values": {"conductivity_W_per_m_K": 1.9, "conductivity_by_axis_W_per_m_K": {"a": 1.6, "b": 1.9, "c": 2.3}, "principal_conductivities_W_per_m_K": [1.4, 1.9, 2.4], "isotopically_pure_conductivity_W_per_m_K": 1.9, "conductivity_in_100_nm_grains_W_per_m_K": 1.6, "conductivity_by_axis_within_one_100_nm_grain_W_per_m_K": {"a": 1.2, "b": 1.6, "c": 1.9}, "frequency_below_which_heat_is_carried_in_100_nm_grains_cm-1": {"50%": 46, "90%": 205}, "percent_of_heat_by_the_lowest_three_branches_in_100_nm_grains": 65, "lattice_thermal_diffusivity_mm2_per_s": 0.72, "isochoric_heat_capacity_MJ_per_m3_K": 2.65, "heat_carriers": {"median_free_path_nm": 15, "median_speed_km_per_s": 1.8, "median_lifetime_ps": 7.6, "percent_of_heat_capacity_that_carries_half_the_heat": 0.87}, "frequency_below_which_heat_is_carried_cm-1": {"50%": 40, "90%": 166}, "percent_of_heat_by_frequency_cm-1": {"0 to 50": 62, "50 to 100": 17, "100 to 150": 8, "150 to 200": 4, "200 to 250": 3, "250 to 300": 2, "over 300": 4}, "percent_of_heat_by_branch": {"1": 20, "2": 29, "3": 23, "4": 2, "5": 2, "6": 2, "7 to 39": 22}, "modes_that_carry_the_most_heat": [{"branch": 3, "at": "q = (1/5, 0, 0)", "equivalent_wavevectors": 2, "frequency_cm-1": 25, "speed_km_per_s": 4.0, "lifetime_ps": 25, "percent_of_heat": 2.7}, {"branch": 3, "at": "q = (1/5, 0, 1/9)", "equivalent_wavevectors": 2, "frequency_cm-1": 36, "speed_km_per_s": 4.2, "lifetime_ps": 18, "percent_of_heat": 2.6}, {"branch": 2, "at": "q = (1/5, 1/7, 0)", "equivalent_wavevectors": 4, "frequency_cm-1": 19, "speed_km_per_s": 2.2, "lifetime_ps": 33, "percent_of_heat": 2.5}, {"branch": 3, "at": "q = (0, 1/7, 0)", "equivalent_wavevectors": 2, "frequency_cm-1": 33, "speed_km_per_s": 3.7, "lifetime_ps": 18, "percent_of_heat": 2.4}, {"branch": 3, "at": "q = (0, 0, 1/9)", "equivalent_wavevectors": 2, "frequency_cm-1": 33, "speed_km_per_s": 4.2, "lifetime_ps": 16, "percent_of_heat": 2.4}, {"branch": 3, "at": "q = (1/5, 1/7, 0)", "equivalent_wavevectors": 4, "frequency_cm-1": 38, "speed_km_per_s": 3.6, "lifetime_ps": 9.8, "percent_of_heat": 1.9}, {"branch": 3, "at": "q = (1/5, 1/7, 1/9)", "equivalent_wavevectors": 4, "frequency_cm-1": 44, "speed_km_per_s": 3.5, "lifetime_ps": 10, "percent_of_heat": 1.9}, {"branch": 2, "at": "q = (0, 1/7, 1/9)", "equivalent_wavevectors": 4, "frequency_cm-1": 23, "speed_km_per_s": 1.9, "lifetime_ps": 31, "percent_of_heat": 1.7}], "heat_capacity_weighted_anharmonic_linewidth_percent_of_frequency": 3.8, "cubic_forces_at_classical_thermal_displacements_percent_of_harmonic": 24, "four_phonon_percent_of_heat_carrying_phonons_scattering": 12, "tunnelling_percent_of_conductivity": 16}, "structure": {"cell": {"a": 11.56, "b": 6.119, "c": 5.25, "beta": 71.99}, "sites": [["Ag", "4i", 0.2733, 0, 0.1621], ["Ni", "2a", 0, 0, 0], ["Ni", "4h", 0, 0.2567, 0.5], ["F", "4i", 0.0946, 0, 0.5998], ["F", "4i", 0.3985, 0, 0.4399], ["F", "8j", 0.0989, 0.2242, 0.1148]], "relaxed_in": "r²SCAN+U (U = 2.4 eV on Ni)", "starting_structure": "a calculated one from the Alexandria database"}, "ground_state": {"method": "r²SCAN+U", "program": "dft", "energy_above_hull_meV_per_atom": 44, "magnetic_order": "ferromagnetic", "kind_of_order_is_decided_in_this_method": false}, "notes_on_the_results": {"notes": ["The direction of the lowest principal value lies 6° from the normal to b and c.", "The conductivity would be 12% higher without four-phonon scattering, and unchanged in the relaxation-time approximation.", "Our own correction for the longest sound waves, which phono3py's mesh samples poorly, gives 12% of the conductivity.", "The grains' walls are taken to scatter every phonon. The conductivity in grains includes 0.31 W/(m K) of tunnelling, which was calculated again with the walls' scattering added to the modes' widths. The values by axis within one grain include tunnelling.", "Tunnelling isn't calculated again for the mean values without four-phonon scattering and with one isotope of each element, but is held at 0.31 W/(m K).", "By the fitted force constants, the lowest optical mode at Γ is 66 cm⁻¹, moving the atoms mostly along b, with 80% of its kinetic energy on Ag; and the lowest mode of the waves that double the cell, at the zone-boundary point q = (1, 0, 0), is 36 cm⁻¹, moving the atoms mostly along b, with 50% of its kinetic energy on Ni (35% on Ni2 and 16% on Ni1), 38% on F (15% on F3 and 11% on F2) and 12% on Ag. Under 40 cm⁻¹ the fit can be off by tens of cm⁻¹, and can hide a weak instability. A mode can be low because its atoms are heavy, so these shares needn't show which atom is held most loosely.", "A separate calculation of its harmonic spectrum, by frozen waves, found no imaginary mode at its own wavevectors.", "The remaining notes are on the crystal's structure and ground state.", "The crystal's relaxation moved far from the starting structure.", "The magnetic order is undecided, since the lowest states are too close to rank with confidence.", "The gap depends on the order: in r²SCAN+U and on the same k-points, another state, with opposed spins and no net moment, has a gap that is 0.11 eV wider."]}, "run_times": {"this_property": ["Drawing of randomly displaced supercells: 2 s on 4 vCPUs (AMD EPYC).", "r²SCAN+U single point, 98 runs (spin-polarised): from 12 s (52 atoms, 4 k-points) to 47 s (65 atoms, 2×2×2 k-mesh) on 16 vCPUs (AMD EPYC), summing to 39 min.", "r²SCAN+U single point, 14 runs (spin-polarised): from 22 s (39 atoms, 4 k-points) to 40 s (52 atoms, 3 k-points) on 4 vCPUs (AMD EPYC), summing to 7.3 min.", "PBEsol+U single point (13 atoms, 60 k-points, spin-polarised): 11 s on 4 vCPUs (AMD EPYC).", "PBEsol+U relaxation, 2 runs (13 atoms, spin-polarised): 12 s (60 k-points, 7 steps) and 18 s (216 k-points, 2 steps) on 16 vCPUs (AMD EPYC).", "PBEsol+U single point with band energies, 2 runs (13 atoms, 216 k-points, spin-polarised): 8 s (bands at 10 k-points) and 21 s (bands at 110 k-points) on 16 vCPUs (AMD EPYC).", "PBEsol+U DFPT permittivity and Born charges with their ground state (13 atoms, 84 k-points, further k-points of its own for the field's response, spin-polarised): 47 s on 16 vCPUs (AMD EPYC).", "phono3py and FourPhonon, phonon Boltzmann transport with three-phonon scattering and randomly sampled four-phonon processes, after a fit of force constants to given forces (13 atoms, 630 three-phonon q-points): 6.4 min on 16 vCPUs (AMD EPYC).", "Together these used 13 vCPU-hours."]}}